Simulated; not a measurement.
{"series": "Core levels after adsorption of OHx on α-cristobalite SiO₂(101) with 2.4 OSiMe₃ and 2.4 OH per nm²", "what_changes": "the number of H", "about": "These values are gathered from the members' own records, and the series may have further members that aren't given here. A pair of members is compared in the methods that have both. The methods disagree on it if two put it in opposite orders, each by more than any stated margin, and it's otherwise too close to tell if one is within that margin. Signs are counted likewise. A percentage is null where the mean size is within the margin. Agreement between methods doesn't show that they're right.", "quantities": [{"quantity": "O 1s binding energy from the clean face's vacuum level, in eV", "methods_and_checks": ["Plane-wave PAW DFT in VASP 6.6.1, as the difference of total energies with and without a core hole, corrected on a surface for the hole's periodic images. Each functional takes the same structure, which r²SCAN+rVV10 in our DFT code relaxed, mostly from a learned potential's proposal. Each element's binding energies are tied to one measured line, so the functionals' agreement on their size shows little, and it's their changes between members that test them. The runs have a frozen core, and on our test molecules r²SCAN's 2p shifts of Al, Si, P and S were on average 6 to 7% larger than all-electron PySCF's, by up to 0.6 eV, and some metals' were off by as large a share or more. A small shift whose initial- and final-state parts nearly cancel can be off by a larger one. A member with unlike atoms of an element gives the sort that its note names. Unless the quantity names an element, that atom can be of another element from one member to the next, as the one that binds comes first. Outside metals each face has its own zero, its vacuum level, so a change of binding energy between faces includes that of their potentials, and spectra wouldn't show it as it stands. Members can differ in their site and coverage, and their own records have the known errors."], "members": [{"member": "O", "note": "1s of O, bonded to O and Si of the surface; its own record has a doubt; its sort is unchecked against measurements. Its energy was slow to settle, probably as electrons drifted into a level that the hole pulls down, so every functional's value may include some or all of that transfer.", "HSE06": 538.5}, {"member": "H2O", "note": "1s of O in H2O (which has no bond to the surface), bonded to 2 H; its sort is unchecked against measurements", "r²SCAN": 537.71, "HSE06": 537.69, "PBEsol": 537.63}]}]}